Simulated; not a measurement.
{"formula": "Mg15V", "space_group": "P-6m2", "property": "relaxed structure and formation energy", "method": {"name": "r²SCAN", "program": "dft", "known_error": "On magnetic metals in our tests, it missed measured formation enthalpies by 0.08 eV per atom and volumes by 2% on average. Its competing phases and elements may have used any of our builds. Put on one zero, their energies agreed within 0.13 meV per atom in nine of ten, but about one magnetic run in fifty ended in another state."}, "notes": ["A learned potential took the relaxation's first steps, and DFT finished it. No distortion of lower symmetry was looked for, except any that an order of spins or orbitals brings, so the crystal may be unstable against one.", "The hull is built from a list of measured and predicted phases of these elements, in the same method. Most of those were relaxed by a learned potential and then loosely by DFT, which in a few left the potential's cell as it was.", "In our tests the cohesive energies of 22 transition metals missed by 0.4 eV per atom on average, and a compound carries its elements' errors in proportion.", "The states at the Fermi level are averaged over about 0.1 eV.", "A label such as Mg1 counts that element's sites, in the structure's order.", "The formation energy is relative to hcp Mg and bcc V.", "Our list of phases has no other structure of this formula, so none was compared.", "The relaxed crystal is itself among the listed phases, one from the Materials Project.", "r²SCAN can give a metal moments that are too large, or that the real one lacks, and can choose the wrong order."], "caution": "Some of these results are doubtful; see the notes after them.", "structure": {"cell": {"a": 6.329, "c": 10.149}, "sites": [["Mg", "1a", 0, 0, 0], ["Mg", "2h", "1/3", "2/3", 0.2485], ["Mg", "3j", 0.5008, 0.4992, 0], ["Mg", "3k", 0.4998, 0.5002, 0.5], ["Mg", "6n", 0.8361, 0.1639, 0.2554], ["V", "1b", 0, 0, 0.5]], "relaxed_in": "r²SCAN", "before_relaxation": {"source": "a calculated one from the Alexandria database", "space_group": "P-6m2", "cell": {"a": 6.311, "c": 10.354}, "sites": [["Mg", "1a", 0, 0, 0], ["Mg", "2h", "1/3", "2/3", 0.2479], ["Mg", "3j", 0.5011, 0.4989, 0], ["Mg", "3k", 0.4995, 0.5005, 0.5], ["Mg", "6n", 0.8362, 0.1638, 0.2564], ["V", "1b", 0, 0, 0.5]]}}, "values": {"formation_energy_eV_per_atom": 0.042, "energy_above_hull_meV_per_atom": 42, "cohesive_energy_eV_per_atom": 1.85, "band_gap_eV": 0.0, "states_at_fermi_level_per_eV_per_atom": 0.33, "unenhanced_sommerfeld_coefficient_mJ_per_K2_per_mol_of_atoms": 0.77, "density_g_per_cm3": 1.96, "volume_Å3_per_atom": 22.0, "magnetic_order": "antiferromagnetic", "kind_of_order_is_decided_in_this_method": true, "net_moment_μB_per_formula_unit": 0.0, "dimensions_of_bonding": 3, "is_polar": false, "nearest_neighbours_Å": {"Mg–V": 3.06, "Mg–Mg": 3.09}, "neighbours": {"Mg1": "12 Mg (6 at 3.15 and 6 at 3.16 Å) [anticuboctahedron]", "Mg2": "12 Mg (3 at 3.12, 3 at 3.14 and 6 at 3.17 Å) [anticuboctahedron]", "Mg3": "12 Mg at 3.12 to 3.18 Å [anticuboctahedron]", "Mg4": "10 Mg at 3.09 to 3.17 Å and 2 V at 3.16 Å [anticuboctahedron]", "Mg5": "1 V at 3.06 Å and 11 Mg at 3.09 to 3.22 Å [anticuboctahedron]", "V": "12 Mg (6 at 3.06 and 6 at 3.16 Å) [anticuboctahedron]"}, "lowest_mixture_of_other_formulas": [{"formula": "Mg", "share_of_atoms": 0.938}, {"formula": "V", "share_of_atoms": 0.062}], "energy_above_that_mixture_meV_per_atom": 42}, "notes_on_the_results": {"notes": ["A non-collinear magnetic order, of which none was calculated, is likely to be lower.", "In its magnetic order, a distortion shifts atoms by up to 0.01 Å, which is averaged out in the structure that is given."]}, "run_times": {"relaxation_and_ground_state": ["The learned potential PET-OMat, first guess at the structure, which DFT may not use (16 atoms): 12 s on 4 vCPUs (AMD EPYC).", "r²SCAN single point, 2 runs (16 atoms, spin-polarised): 32 s (48 k-points) and 56 s (144 k-points, light settings) on 4 vCPUs (Intel Xeon).", "r²SCAN single point, 6 runs (spin-polarised): from 19 s (32 atoms, 72 k-points, light settings) to 1.9 min (32 atoms, 324 k-points) on 16 vCPUs, summing to 4.0 min.", "r²SCAN relaxation, 3 runs (spin-polarised): from 24 s (16 atoms, 144 k-points, 5 steps) to 3.1 min (32 atoms, 324 k-points, 4 steps) on 16 vCPUs (AMD EPYC), summing to 4.4 min.", "r²SCAN single point with band energies (32 atoms, 324 k-points, bands at 73 k-points, spin-polarised): 2.8 min on 16 vCPUs (AMD EPYC).", "Together these used 3.1 vCPU-hours."]}}